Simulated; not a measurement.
{"formula": "Ti8PtAu3", "space_group": "P4/mmm", "property": "optical response and colour of a metal", "method": {"name": "r²SCAN", "program": "dft", "known_error": "In our tests on 21 metals, its reflectance near 633 nm missed the measured one by 4 percentage points in the median, but by 19 to 28 in copper, TiN and AuAl₂, and in an earlier test by 38 in VN."}, "notes": ["The spectrum is that of independent particles, without local fields or spin–orbit coupling. The free electrons' damping isn't calculated, but taken as 0.1 eV. The transitions between bands are smeared by 0.1 eV, and their lifetimes, which would smooth peaks and dips, are left out.", "A reflectance is a flat surface's at normal incidence, and the colour is that of its mirror reflection in daylight. They and ε are means over polarisations. The film is free-standing and has that mean ε, and the sunlight is AM1.5G. The sphere is far smaller than the wavelength, and a value for a range is a mean over photon energy. The dip is the lowest clear local minimum from 390 to 750 nm, and its place is only rough.", "r²SCAN puts the filled d bands of Au too high, so any transitions from them begin too low, in a true metal by some tenths of an eV.", "The lowest plasmon is taken as the first energy at which ε₁ rises through zero with an ε₂ under 2, or under 5 if that zero is sharp. The strongest peak of energy loss can lie far higher. Over 8 eV ε₁ often grazes zero, so the plasmon can be many eV wide, and another zero could have counted. Its energy hasn't been tested against measurement."], "values": {"unscreened_plasma_energy_of_free_electrons_eV": 3.55, "least_unscreened_plasma_energy_over_polarisations_eV": 2.2, "polarisation_of_plasmon_and_onset": "across c", "lowest_plasmon_eV": 12.82, "interband_onset_eV": null, "reflectance_percent": {"450 nm": 57, "550 nm": 60, "633 nm": 58, "650 nm": 60}, "permittivity_at_633_nm": {"ε1": -2.5, "ε2": 26}, "dip_in_reflectance": {"wavelength_nm": 600, "reflectance_percent": 57}, "interband_ε2": {"0.5 eV": 48, "0.75 eV": 39, "1 eV": 33, "1.25 eV": 33, "1.5 eV": 37, "2 eV": 25, "3 eV": 11, "5 eV": 8.6}, "plasmonic_quality_−ε1/ε2_at_633_nm": 0.1, "colour_CIELAB": {"L*": 81, "a*": -3, "b*": 2, "C*": 4}, "sunlight_absorbed_by_an_opaque_piece_percent": 40, "daylight_through_a_10_nm_film_percent": 17, "width_of_hyperbolic_range_eV": 0.0, "absorption_of_a_small_sphere_in_water_um2_per_um3": {"400 to 700 nm": 14, "700 to 1350 nm": 4.0}, "mean_interband_ε2_from_800_to_2500_nm": 37}, "structure": {"cell": {"a": 3.065, "c": 21.388}, "sites": [["Ti", "2g", 0, 0, 0.159], ["Ti", "2g", 0, 0, 0.3302], ["Ti", "2h", 0.5, 0.5, 0.0767], ["Ti", "2h", 0.5, 0.5, 0.4143], ["Pt", "1a", 0, 0, 0], ["Au", "1b", 0, 0, 0.5], ["Au", "2h", 0.5, 0.5, 0.2443]], "relaxed_in": "r²SCAN", "starting_structure": "a guess, made by putting other elements into a structure that a learned potential had relaxed, and scaling its cell"}, "ground_state": {"method": "r²SCAN", "program": "dft", "energy_above_hull_meV_per_atom": 62, "magnetic_order": "none"}, "notes_on_the_results": {"notes": ["The free electrons' plasma energy is 3.55 eV (4.1 across c and 2.2 along c). The plasmon is given for light polarised across c, where the crystal conducts best. That polarisation's ε₁ first rises through zero at 0.78 eV, but with an ε₂ of 39 that is too damped to count as a plasmon. The lowest zero that is sharp, or has little loss, is the plasmon at 12.82 eV.", "For light polarised across c, the ε₂ of the transitions between bands is already over 1 at 0.3 eV, the lowest energy that is looked at, so no onset is given. A clear window, in which it stays under 1 just above the plasmon, is looked for only where the plasmon lies under 5 eV.", "At 633 nm, by axis, ε is −4.6 + 30i across c and 1.8 + 17i along c. Depending on the polarisation, it reflects 63% across c and 50% along c, a contrast of 13 points.", "The absorption of a small sphere of it in water has no strong, clear peak between 0.5 and 5 eV, but rises to 53 μm² per μm³ by 5 eV. The sphere's plasmon needs ε₁ near −3.5 and a small ε₂.", "From 2.93 eV to 3.80 eV, ε₁ is negative for one polarisation and positive for another, and that is the widest of several such stretches. But to count as hyperbolic it has to be larger in size than ε₂ in both, and no such range is 0.05 eV wide. Within that stretch it comes nearest at 3.50 eV, where ε is −1.8 + 13i across c and 1.8 + 13i along c."]}, "run_times": {"this_property": ["r²SCAN single point with independent-particle optics (12 atoms, 288 k-points, 144-point k-mesh for the optics, 193 bands, k·p interpolation between the k-points): 3.9 min on 4 vCPUs (Intel Xeon)."]}}